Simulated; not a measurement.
{"material": "amorphous Ca₅₀Si₅₀ oxide", "nominal_atomic_percent": {"Ca": 20.0, "O": 60.0, "Si": 20.0}, "how_its_cells_were_made": "The learned potential PET-MAD-S 1.6 cooled 6 melts of about 100 atoms (starting temperature 3700 to 4100 K) at 82 to 90 K/ps, with its pressure corrected to DFT's, to 45% of their starting temperature, and then to 300 K in a few ps. VASP, in r²SCAN+rVV10 without spin, then relaxed each glass's atoms and volume at 0 K. Springs kept the hot anions from pairing. So fast a quench leaves more disorder than a real glass has, and the composition may really crystallise or unmix.", "cell": "Number 2 of 6. One cell's values scatter about the glass's.", "atoms_in_the_cell": {"Ca": 20, "O": 60, "Si": 20}, "structure": {"method": "A learned potential's quench, last relaxed in r²SCAN+rVV10 by our DFT code.", "cubic_cell_side_angstrom": 11.099, "positions_angstrom": {"Ca": [[5.71, 3.33, 4.02], [8.84, 8.81, 8.61], [3.85, 9.68, 2.39], [4.69, 9.06, 9.15], [5.53, 2.11, 8.83], [0.58, 5.54, 1.12], [6.89, 1.02, 1.36], [9.86, 6.98, 6.01], [0.81, 1.85, 8.35], [2.71, 2.23, 2.81], [6.74, 8.15, 3.36], [4.04, 6.26, 3.13], [10.7, 2.11, 1.27], [3.26, 11.03, 6.23], [6.08, 5.74, 8.48], [9.27, 8.89, 1.42], [1.42, 10.08, 10.03], [9.12, 3.69, 6.56], [8.9, 0.54, 4.86], [8.13, 4.97, 1.21]], "O": [[6.12, 5.58, 4.04], [1.15, 3.34, 4.44], [0.7, 6.0, 9.56], [10.29, 4.95, 5.2], [9.75, 5.82, 10.99], [6.24, 10.26, 2.7], [11.09, 0.87, 10.39], [4.06, 4.12, 2.33], [4.26, 0.11, 4.21], [10.13, 9.26, 6.74], [6.48, 10.18, 5.33], [2.09, 1.84, 6.53], [1.72, 3.25, 0.66], [5.6, 0.62, 10.52], [10.64, 7.41, 2.24], [7.49, 7.39, 1.25], [4.08, 0.94, 1.56], [10.56, 4.13, 2.54], [2.31, 3.57, 9.16], [0.67, 7.27, 4.64], [4.72, 8.26, 4.27], [5.61, 6.8, 6.38], [1.71, 9.14, 6.03], [4.67, 3.95, 7.94], [3.16, 5.97, 8.54], [2.26, 8.24, 9.26], [3.53, 10.07, 10.99], [2.26, 4.39, 6.67], [9.96, 1.64, 7.28], [1.3, 9.34, 3.12], [9.61, 2.59, 4.49], [4.23, 8.98, 6.89], [5.72, 5.54, 0.82], [7.27, 4.87, 6.43], [8.86, 11.1, 9.2], [0.32, 11.0, 5.15], [8.94, 2.95, 0.1], [5.16, 0.37, 7.42], [7.69, 0.53, 6.92], [0.87, 0.79, 2.67], [8.95, 0.15, 0.78], [6.42, 3.23, 1.63], [2.06, 6.9, 2.38], [10.26, 9.44, 10.49], [9.44, 6.67, 8.34], [9.85, 10.23, 3.27], [7.88, 7.19, 5.09], [3.67, 3.03, 4.78], [6.76, 1.33, 3.98], [5.89, 7.45, 10.12], [4.95, 7.84, 1.62], [1.04, 6.93, 7.21], [9.85, 4.15, 8.94], [6.78, 9.37, 7.96], [3.14, 6.9, 5.58], [4.34, 3.52, 10.87], [1.03, 10.77, 7.84], [7.91, 2.39, 8.71], [7.33, 4.58, 9.9], [3.04, 1.4, 10.2]], "Si": [[10.15, 5.75, 9.45], [3.16, 4.42, 8.01], [8.52, 3.54, 9.79], [4.49, 7.86, 5.81], [1.79, 6.86, 8.68], [6.0, 7.16, 0.6], [9.8, 11.01, 10.56], [4.12, 0.46, 0.04], [0.4, 10.06, 6.53], [2.31, 3.12, 5.61], [1.7, 7.54, 5.86], [8.69, 1.1, 8.05], [0.87, 7.73, 3.05], [10.65, 3.79, 4.13], [6.8, 6.05, 5.44], [2.8, 2.99, 10.62], [0.29, 10.64, 3.51], [6.39, 10.54, 6.95], [5.13, 4.06, 1.13], [5.86, 11.08, 4.06]]}}, "density": {"method": "The volume that VASP's r²SCAN+rVV10 gave after the learned potential's quench.", "known_error": "It was 4% from the measured density (root mean square) in 45 oxide glasses and dense films.", "g_per_cm3": 2.82}, "thermal_conductivity": {"method": "Calculated by the harmonic theory of Allen and Feldman, in r²SCAN+rVV10 without spin, by our plane-wave PAW DFT code. That relaxed the cell's atoms again at its volume, to 0.003 eV/Å, and found its force constants by perturbation theory, at 500 eV and Γ. They were interpolated to 4×4×4 wavevectors, with the long-ranged forces of the Born charges. A mode's diffusivity sums its couplings to the others by the heat flux, and we gave that sum's delta function a Gaussian's standard deviation of 1.2 meV, which is four spacings of the lower half of the modes. The modes have Bose–Einstein statistics, and the structure is frozen at every temperature. Anharmonicity, the long free paths of sound waves, any electrons' heat and a film's interfaces are left out.", "known_error": "It usually reads low, and it failed its check on films. For about 55 bulk oxide glasses at room temperature, it gave a median 0.8 of the measured value, and 0.65 to 1.1 for eight in ten. About a quarter of those were measured as diffusivities, which we multiplied by our own heat capacities. For 19 oxide and nitride films the median was 0.8 too, but that range was 0.5 to 1.6, and it predicted the changes between one laboratory's films no better than assuming none. In–Zn and In–Ga–Zn oxides read 0.45 to 0.75, and no oxide of Hf or Zr could be checked. Other temperatures are nearly unchecked, and the cold values can be much lower still, as Si₃N₄'s was at 100 K.", "at_300_k_w_per_m_k": 0.841, "along_x_y_and_z_at_300_k_w_per_m_k": [0.774, 0.888, 0.86], "by_temperature_w_per_m_k": {"100 K": 0.477, "150 K": 0.635, "200 K": 0.732, "250 K": 0.796, "300 K": 0.841, "400 K": 0.9, "500 K": 0.935, "600 K": 0.957}}, "dielectric_response": {"method": "Perturbation theory in r²SCAN+rVV10 by our DFT code, on a shifted 2×2×2 mesh, with the ions' part from the harmonic modes at Γ. One soft mode can dominate that part in a cell.", "known_error": "These weren't themselves checked against measurements. In 356 oxide cells both constants were a median 2% above those of a method in VASP, whose static constant erred by about 25% against measured oxides. That one was 1.6 to 1.8 times too high for five of nine films with much La or Zr, and only 0.4 to 0.6 of the four highest measured constants, those of Nb₂O₅, SrTa₂O₆, LaLuO₃ and a bismuth borate.", "electronic_dielectric_constant": 2.69, "static_dielectric_constant": 8.54, "mean_born_charges_e": {"Ca": 2.35, "O": -1.79, "Si": 3.01}}, "run_times": ["r²SCAN+rVV10 relaxation, perturbation theory with a field and Allen–Feldman sums in our DFT code (100 atoms): 539 s on 16 vCPUs (AMD EPYC)."]}